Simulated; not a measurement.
{"formula": "Ir8PdZnB6", "space_group": "Pmmm", "property": "Bader charges", "method": {"name": "r²SCAN, with Bader's analysis of the density", "program": "our DFT code", "known_error": "In our tests on over 100 crystals, our DFT code's and VASP's mean charges of an element differed by 0.01 e in the median, and by about 0.3 e at most, in perchlorates, where our DFT code's match a calculation with all the electrons."}, "notes": ["Sites are numbered by element in the order of the structure's list, and are given only where an element's atoms differ by 0.05 e or more.", "A Bader charge is not an oxidation state: in a salt it's usually smaller, and in an alloy it also counts how the atoms share the space.", "Our own script averages the atoms' charges, and gives any maximum of the density on a bond between two like atoms of a non-metal or metalloid to those atoms.", "Electrons between the atoms, as in an electride, count as an atom's unless the density has a maximum there.", "The values leave out spin–orbit coupling."], "values": {"mean_charges_e": {"Ir": -0.3, "Pd": 0.03, "Zn": 0.62, "B": 0.29}, "charges_of_unlike_sites_e": {"Ir1": -0.23, "Ir2": -0.53, "Ir3": -0.18, "Ir4": -0.26}, "mean_basin_volumes_Å3": {"Ir": 15.5, "Pd": 14.8, "Zn": 10.9, "B": 6.0}}, "structure": {"cell": {"a": 2.789, "b": 2.824, "c": 23.534}, "sites": [["Ir", "2q", 0, 0, 0.3053], ["Ir", "2r", 0, 0.5, 0.4169], ["Ir", "2s", 0.5, 0, 0.1957], ["Ir", "2t", 0.5, 0.5, 0.0876], ["Pd", "1a", 0, 0, 0], ["Zn", "1d", 0.5, 0, 0.5], ["B", "2q", 0, 0, 0.1264], ["B", "2s", 0.5, 0, 0.3794], ["B", "2t", 0.5, 0.5, 0.2624]], "relaxed_in": "r²SCAN", "starting_structure": "a calculated one, made by putting other elements into a structure from the Materials Project or the Crystallography Open Database and relaxing it with the learned potential PET-OMat"}, "ground_state": {"method": "r²SCAN", "program": "our DFT code", "energy_above_hull_meV_per_atom": 49, "magnetic_order": "none"}, "run_times": {"this_property": ["Our DFT code, r²SCAN single point with Bader charges (16 atoms, 540 k-points): 26 s on 16 vCPUs (AMD EPYC)."]}}